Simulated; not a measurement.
{"formula": "La2CrSbO7", "space_group": "Imma", "property": "refractive index and optical absorption", "method": {"name": "r²SCAN+U by independent particles, moved to HSE06's gap, without excitons, local fields, phonons or spin–orbit coupling", "program": "dft", "known_error": "We have no test on magnets, and in our tests on 54 other crystals with direct gaps over 1.2 eV, it missed the refractive index measured below the gap by 3% on average."}, "notes": ["In a magnet one shift for all transitions is crude, and those within an ion's own shell, which colour many such crystals, are missing. If p, d or f levels of Sb form a band edge, spin–orbit coupling mixes them, which can brighten a weak or forbidden transition, though not one that parity forbids. r²SCAN+U misplaces the f levels of La, so the transitions from or to them are unreliable.", "The onsets share the error of HSE06's gap. In our tests on 44 magnetic insulators of 3d metals, HSE06 missed the measured gap, mostly an edge of absorption, by 0.7 eV on average, and was usually too wide.", "Coordinates of k are in the reciprocal axes of the conventional cell.", "The remaining notes are on the crystal's structure and ground state.", "In our tests on oxides, the gap in r²SCAN with a U missed measured ones by 0.5 eV on average, and was about as often too wide as too narrow.", "r²SCAN+U can choose the wrong magnetic order, or give one to a crystal that really has none."], "caution": "The crystal's structure or ground state is in some doubt; see the notes after the results.", "structure": {"cell": {"a": 7.464, "b": 7.478, "c": 10.488}, "sites": [["La", "4a", 0, 0, 0], ["La", "4c", 0.25, 0.25, 0.25], ["Cr", "4d", 0.25, 0.25, 0.75], ["Sb", "4b", 0, 0, 0.5], ["O", "4e", 0, 0.25, 0.1276], ["O", "4e", 0, 0.25, 0.4263], ["O", "4e", 0, 0.25, 0.8315], ["O", "16j", 0.1956, 0.0454, 0.6248]], "relaxed_in": "r²SCAN+U (U = 1 eV on Cr)", "starting_structure": "a guess, made by putting other elements into another crystal's structure, and relaxing or resizing it with learned potentials"}, "values": {"refractive_index_at_long_wavelengths": 2.02, "electronic_permittivity": 4.08, "refractive_index_at_589_nm": 2.06, "refractive_index_at_589_nm_by_polarisation": {"along a": 2.09, "along b": 2.04, "along c": 2.05}, "birefringence_at_long_wavelengths": 0.038, "birefringence_at_589_nm": 0.044, "abbe_number": 36, "onset_of_direct_absorption_at_1_per_μm_eV": 4.21, "onset_above_band_gap_eV": 1.02, "onset_of_direct_absorption_at_10_per_μm_eV": 5.49, "direct_absorption_at_589_nm_per_μm": 0, "efficiency_of_an_ideal_solar_cell_0.5_μm_thick_by_direct_absorption_percent": 0.0}, "ground_state": {"method": "r²SCAN+U", "program": "dft", "energy_above_hull_meV_per_atom": 30, "magnetic_order": "ferromagnetic", "kind_of_order_is_decided_in_this_method": false}, "notes_on_the_results": {"notes": ["Every transition is moved up by 1.36 eV, which makes the least direct gap 3.71 eV, as in HSE06. The band gap in HSE06 is 3.20 eV, and without phonons nothing is absorbed between the two.", "The transition across r²SCAN+U's least direct gap, at the zone-boundary point k = (0, 0.5, 0.5), is forbidden or nearly so: its Kane energy 2|p|²/m is under 0.01 eV. The first transition at that point whose mean Kane energy is 1 eV or more lies 2.02 eV higher.", "Direct absorption that is under 1 per μm, but can still matter in a thick piece, begins at the least direct gap of 3.71 eV.", "The polarisations' onsets lie close together: their spread, from where one reaches 1 per μm to where all do, is 0.07 eV.", "Up to 11 eV, the mean ε₂, smoothed, has a peak of 4.9 at 8.0 eV.", "Sunlight (AM1.5G) offers 1.1 mA/cm² above the band gap of 3.20 eV, of which a film 500 nm thick on a mirror, with no reflection at its front, absorbs 0.0 by direct transitions. With only the radiative loss of a perfect absorber with that gap, a film's efficiency would be 0.0%. With so indirect a gap a real film also absorbs with a phonon's help, as silicon does, and could be far more efficient.", "The remaining notes are on the crystal's structure and ground state.", "The magnetic order is undecided, since the lowest states are too close to rank with confidence.", "The gap depends on the order: in r²SCAN+U and on the same k-points, another state, with opposed spins and no net moment, has a gap that is 0.15 eV wider."]}, "run_times": {"this_property": ["HSE06 single point with band energies (22 atoms, 3×3×3 k-mesh, bands at 4 k-points, spin-polarised): 61 s on 16 vCPUs (AMD EPYC).", "r²SCAN+U single point with independent-particle optics, 2 runs (22 atoms, 128 k-points, spin-polarised): 40 s (1 k-point for the optics, 90 empty bands) and 12 min (122 empty bands) on 16 vCPUs (AMD EPYC).", "Together these used 3.8 vCPU-hours."]}}